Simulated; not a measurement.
{"formula": "V4SiSe4S4", "space_group": "F-43m", "property": "dielectric response", "method": {"name": "r²SCAN+U (U = 1 eV on V) finite displacements for the vibrations and the Born charges, by forces and Berry phases, and PBEsol+U (U = 2.4 eV on V) perturbation theory for the electronic permittivity, at 0 K, in its magnetic order", "program": "dft", "known_error": "In our tests on magnetic insulators, nearly all with a U, PBEsol's electronic permittivity on its own structures was typically 17% above the measured one (17 crystals, whose mean errors ran from 5 to 40%), and in CrN, where it stood in as it does here, both permittivities were about 35% above those of one measured film."}, "notes": ["The indices and the reflectance, at normal incidence, hold well below the gap and above the vibrations, and the polarisability is by Clausius and Mossotti's relation. A single permittivity is a mean over directions, and the single index and the reflectance follow from the mean electronic permittivity. The principal indices are listed lowest first, and the birefringence is their spread.", "Tensors have x along a and y in the plane of a and b.", "The listed frequencies are harmonic, at Γ and transverse, with each degenerate set given once. Stability away from Γ wasn't calculated.", "The static permittivity is for a cell that keeps its shape, so it leaves out any part from a piezoelectric strain.", "The remaining notes are on the crystal's structure and ground state.", "r²SCAN can choose the wrong magnetic order, or give one to a crystal that really has none."], "caution": "Some of these results are doubtful; see the notes after them.", "structure": {"cell": {"a": 10.074}, "sites": [["V", "16e", 0.3971, 0.3971, 0.3971], ["Si", "4a", 0, 0, 0], ["Se", "16e", 0.1323, 0.1323, 0.1323], ["S", "16e", 0.6234, 0.6234, 0.6234]], "relaxed_in": "r²SCAN", "starting_structure": "a calculated one, made by putting other elements into a structure from the Materials Project or the Crystallography Open Database and relaxing it with the learned potential PET-OMat"}, "values": {"static_permittivity": 13.0, "electronic_permittivity": 11.2, "ionic_permittivity": 1.76, "refractive_index": 3.35, "principal_refractive_indices": [3.296, 3.376, 3.383], "birefringence": 0.088, "reflectance_below_the_gap": 0.292, "electronic_polarisability_Å3_per_formula_unit": 48.6, "static_permittivity_tensor": [[12.4, 0, -0.6], [0, 13.0, 0], [-0.6, 0, 13.5]], "electronic_permittivity_tensor": [[11.0, 0, -0.2], [0, 11.4, 0], [-0.2, 0, 11.2]], "born_charges_e": [{"site": "V1", "mean": 1.89, "tensor": [[1.35, -0.61, -0.7], [-0.31, 1.71, -0.52], [-0.8, -0.47, 2.61]]}, {"site": "V2", "mean": 1.33, "tensor": [[1.4, 0.09, 0.54], [0.04, 1.39, 0.7], [0.39, 0.48, 1.21]]}, {"site": "Si", "mean": 2.67, "tensor": [[2.49, 0, -0.03], [0, 2.63, 0], [0.08, 0, 2.89]]}, {"site": "Se1", "mean": -1.55, "tensor": [[-1.44, 0.51, 0.44], [0.53, -1.7, -0.39], [0.49, -0.48, -1.51]]}, {"site": "Se2", "mean": -1.6, "tensor": [[-1.53, -0.36, -0.28], [-0.38, -1.47, -0.38], [-0.45, -0.43, -1.8]]}, {"site": "S1", "mean": -0.63, "tensor": [[-0.3, -0.56, -0.09], [-0.56, -0.83, -0.12], [0.01, -0.08, -0.75]]}, {"site": "S2", "mean": -0.78, "tensor": [[-0.72, 0.35, 0.11], [0.35, -0.41, 0.06], [0.32, -0.05, -1.2]]}], "infrared_active_frequencies_cm-1": [113, 116, 120, 121, 126, 128, 137, 142, 145, 147, 152, 155, 156, 162, 167, 186, 216, 218, 227, 238, 240, 265, 268, 281, 286, 296, 308, 313, 326, 375, 376, 381, 382, 415, 417, 418], "permittivity_that_each_adds": [0.01, 0.09, 0.03, 0.06, 0.14, 0.08, 0.01, 0.01, 0.01, 0.04, 0.0, 0.03, 0.07, 0.01, 0.07, 0.0, 0.07, 0.0, 0.06, 0.04, 0.01, 0.05, 0.03, 0.0, 0.0, 0.0, 0.02, 0.0, 0.16, 0.1, 0.2, 0.12, 0.2, 0.01, 0.01, 0.02], "other_optical_frequencies_cm-1": [], "highest_polar_longitudinal_frequency_cm-1": 420}, "ground_state": {"method": "r²SCAN", "program": "dft", "energy_above_hull_meV_per_atom": 25, "magnetic_order": "antiferromagnetic", "kind_of_order_is_decided_in_this_method": false}, "notes_on_the_results": {"notes": ["In r²SCAN the gap is under 0.3 eV, so the crystal was relaxed again in r²SCAN+U, with a U of 1 eV on V. These results are for that crystal, and the structure that is given is the one from which it began. The new cell is 3.1% larger, with the space group C2, and its gap on the k-mesh is 0.77 eV. Any axes, sites and symmetries in these results are that group's.", "Perturbation theory here doesn't take r²SCAN with spin, so the electronic permittivity is PBEsol+U's, on the same structure. HSE06 gave no electronic permittivity. The response to a field didn't converge with the k-points of our usual mesh, and no finer one was run. So PBEsol stood in for HSE06, with a U of 2.4 eV on V. In our tests PBEsol+U's value was 8 to 34% above HSE06's in seven magnets, and 81% in one with a narrow gap, so it doesn't compare well with another crystal's in HSE06.", "Of the 1.76 that the ions add to the mean permittivity, 0.20 comes from the vibration at 382 cm⁻¹ (kinetic energy 63% Si, 18% S and 12% Se), 0.20 from that at 376 cm⁻¹ (76% Si and 13% Se) and 0.16 from that at 326 cm⁻¹ (67% S and 33% V). The lowest vibration that adds 0.1 or more is at 126 cm⁻¹ (71% Se and 16% V), and adds 0.14. The polar vibrations' mean frequency, weighted by what each adds and taken over inverse squares, is 191 cm⁻¹.", "The lowest optical vibration's kinetic energy is 45% V, 30% S and 24% Se, and the highest one's 54% S and 39% V.", "In r²SCAN+U the crystal relaxed again into space group F222. So the given structure's own values may differ.", "With so narrow a gap the electronic permittivity can be far off.", "For comparison, the crystal was relaxed again and calculated wholly in PBEsol, with a U of 2.4 eV on V. Against the new cell's, its volume there is 4.0% smaller. Its gap on the k-mesh is then 0.62 eV. That gives a mean electronic permittivity of 11.93 and a static one of 13.3, with the lowest vibration at 108 cm⁻¹. That relaxation, and any run in PBEsol with phonons or Berry phases, count in this record's times, but not in its values.", "The remaining notes are on the crystal's structure and ground state.", "The magnetic order is undecided, since the states that were compared may fill their orbitals differently.", "In its magnetic order, a distortion strains the crystal by up to 0.9% and shifts atoms by up to 0.02 Å, which is averaged out in the structure that is given.", "Calculated moments can open a gap as narrow as this crystal's in one that is really a metal, as r²SCAN's do in TaSe₂, though a real gap may also be wider."]}, "run_times": {"this_property": ["r²SCAN+U single point, 3 runs (26 atoms, 36 k-points, spin-polarised): 36 to 55 s each on 4 vCPUs (Intel Xeon), summing to 2.4 min.", "r²SCAN+U single point, 4 runs (26 atoms, spin-polarised): from 11 s (24 k-points) to 40 s (128 k-points) on 16 vCPUs (AMD EPYC), summing to 85 s.", "r²SCAN+U search for the lowest filling of the orbitals, 2 runs (26 atoms, 4 k-points, spin-polarised, light settings): 2.7 to 8.9 min each on 4 vCPUs (Intel Xeon).", "r²SCAN+U relaxation, 4 runs (26 atoms, spin-polarised): from 38 s (72 k-points, 2 steps) to 98 s (32 k-points, 6 steps) on 16 vCPUs, summing to 4.0 min.", "r²SCAN+U single point with band energies, 2 runs (26 atoms, 72 k-points, spin-polarised): 82 s (bands at 33 k-points) and 2.7 min (bands at 88 k-points) on 16 vCPUs (Intel Xeon).", "r²SCAN+U finite-difference Γ-point phonons with their ground state (26 atoms, 45 k-points, spin-polarised): 42 min on 16 vCPUs (Intel Xeon).", "r²SCAN+U single point with Berry-phase polarisation, 40 runs (26 atoms, 144 k-points, spin-polarised): 1.9 to 6.5 min each on 16 vCPUs, summing to 2.6 h.", "HSE06 single point (26 atoms, 18 k-points, spin-polarised): 23 min on 16 vCPUs (AMD EPYC).", "HSE06 DFPT permittivity and Born charges with their ground state (26 atoms, 18 k-points, spin-polarised): 3.8 h on 32 vCPUs (Intel Xeon).", "PBEsol+U single point, 2 runs (26 atoms, 24 k-points, spin-polarised): 39 to 54 s each on 4 vCPUs (Intel Xeon).", "PBEsol+U single point, 2 runs (26 atoms, spin-polarised): 36 s (72 k-points) and 37 s (128 k-points) on 16 vCPUs.", "PBEsol+U search for the lowest filling of the orbitals (26 atoms, 4 k-points, spin-polarised, light settings): 1.8 min on 4 vCPUs (Intel Xeon).", "PBEsol+U single point with band energies, 4 runs (26 atoms, 72 k-points, spin-polarised): from 26 s (bands at 21 k-points) to 2.3 min (bands at 88 k-points) on 16 vCPUs, summing to 6.3 min.", "PBEsol+U DFPT permittivity and Born charges with their ground state (26 atoms, 72 k-points, further k-points of its own for the field's response, spin-polarised): 5.7 min on 16 vCPUs (Intel Xeon).", "PBEsol+U relaxation, 2 runs (26 atoms, spin-polarised): 19 s (72 k-points, 2 steps) and 83 s (32 k-points, 10 steps) on 16 vCPUs.", "PBEsol+U DFPT Γ-point phonons, permittivity and Born charges with their ground state (26 atoms, 72 k-points, further k-points of its own for the field's response, spin-polarised): 16 min on 16 vCPUs (Intel Xeon).", "Together these used 193 vCPU-hours."]}}